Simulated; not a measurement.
{"formula": "Pd3VS4", "space_group": "P-43m", "property": "magnetic ground state among collinear orders", "method": {"name": "r²SCAN", "program": "dft", "known_error": "On metals of V to Ni other than oxides and halides in our tests, it told rightly whether a magnet has a net moment or is an antiferromagnet in 82 of 96, made strong magnets' net moments 14% too large on average, and gave moments to 13 of 22 that have no magnetic order. Its competing phases and elements may have used any of our builds. Put on one zero, their energies agreed within 0.13 meV per atom in nine of ten, but about one magnetic run in fifty ended in another state."}, "structure": {"cell": {"a": 5.658}, "sites": [["Pd", "3c", 0, 0.5, 0.5], ["V", "1b", 0.5, 0.5, 0.5], ["S", "4e", 0.2748, 0.2748, 0.2748]], "relaxed_in": "r²SCAN", "starting_structure": "a calculated one from the Alexandria database"}, "values": {"magnetic_order": "none", "kind_of_order_is_decided_in_this_method": true, "net_moment_μB_per_formula_unit": 0.0}, "ground_state": {"method": "r²SCAN", "program": "dft", "energy_above_hull_meV_per_atom": 135}, "notes_on_the_results": {"notes": ["Weak moments appear on a coarse mesh of k-points, but not on the finest."]}}